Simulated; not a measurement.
{"formula": "CaIn3Bi4", "space_group": "C2/m", "property": "surface energy and work function", "of": {"face": "(1 0 0)", "termination": "half a plane of Bi, with CaIn3 at 2.46 Å beneath it as cut"}, "method": {"name": "r²SCAN+rVV10 on a slab", "program": "dft", "known_error": "In our r²SCAN tests, work functions were 0.2 eV too low on average and up to 0.7 (37 faces of 16 crystals), and five elements' mean surface energies within 21% of measurement; compounds' are untested."}, "notes": ["The surface stress is rough: in our test on one face of a metal, it went from 0.8 to 1.9 N/m with the mesh and the thickness.", "The cut leaves half of one plane on each side, and a face that ends in a whole plane can have very different values.", "The cut breaks 30.0 In–Bi (3.38 to 3.60 Å), 4.3 Bi–Bi (3.35 Å) and 4.3 Ca–Bi (3.48 Å) bonds per nm², for the two new faces together.", "The slab is bare and stoichiometric. A learned potential (PET-OMat) chose its cut and starting positions, from which r²SCAN+rVV10 relaxed it. A reconstruction may have been missed, and no other thickness was tried.", "The values leave out spin–orbit coupling."], "structure": {"cell": {"a": 11.103, "b": 4.735, "c": 9.865, "beta": 115.57}, "sites": [["Ca", "2a", 0, 0, 0], ["In", "2c", 0, 0, 0.5], ["In", "4i", 0.4972, 0, 0.2626], ["Bi", "4i", 0.245, 0, 0.3684], ["Bi", "4i", 0.2538, 0, 0.8818]], "relaxed_in": "r²SCAN+rVV10", "starting_structure": "a calculated one from the Alexandria database", "slab": {"atoms": 24, "thickness_A": 15.0, "surface_cell": {"a": 4.74, "b": 9.87, "gamma": 90.0}}}, "values": {"surface_energy_J_per_m2": 0.53, "work_function_eV": 4.26, "tensile_surface_stress_averaged_over_directions_N_per_m": 0.9, "outer_atoms_move_out_from_slab_middle_A": {"Bi": {"least": -0.05, "greatest": 0.06}}}, "ground_state": {"method": "r²SCAN+rVV10", "program": "dft", "energy_above_hull_meV_per_atom": 101, "magnetic_order": "none"}, "run_times": {"this_property": ["The learned potential PET-OMat, first guess at the structure, which DFT may not use (8 atoms): 7 s on 4 vCPUs (AMD EPYC).", "The learned potential PET-OMat, screening and relaxations of candidate slabs, 3 runs (at most 112 atoms): from 41 s (1 face) to 3.8 min (16 faces) on 16 vCPUs (AMD EPYC), summing to 5.3 min.", "r²SCAN+rVV10 relaxation in a fixed cell, 5 runs (cell with vacuum): from 40 s (16 atoms, 64 k-points, 5 steps) to 3.0 min (32 atoms, 24 k-points, 12 steps) on 16 vCPUs, summing to 8.7 min.", "r²SCAN+rVV10 single point, 10 runs: from 23 s (8 atoms, 936 k-points) to 4.1 min (48 atoms, 36 k-points, cell with vacuum) on 16 vCPUs, summing to 14 min.", "Together these used 7.5 vCPU-hours.", "These runs were for 5 cuts of its faces together."]}}